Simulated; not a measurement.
{"material": "V₃Rh on BeTe(001)", "family": "metallic compounds on III–V and II–VI semiconductors", "design": {"semiconductor": "BeTe", "face": "(001)", "contact": "V3Rh"}, "name": "V₃Rh on BeTe(001)", "semiconductor": "BeTe", "semiconductor_face": "(001)", "contact": "V3Rh", "contact_structure": "relaxed from COD 1538188", "contact_space_group": "Pm-3n", "spin": "none, so any magnetic order is left out", "terminating_element": null, "segregated_element": null, "method": "Periodic cells of alternating semiconductor and contact, each with two interfaces and its own orientation of the contact, which takes the strain. The learned potential PET-MAD chose each cell's endings and arrangement. Our DFT code then relaxed all but the semiconductor's middle in r²SCAN (PAW, 480 eV). A barrier joins r²SCAN's Fermi level to the bulk's HSE06 band edges through the electrostatic potential in that middle, with spin–orbit coupling in the valence edge. It and the interface energy are means of the cell's two interfaces. The interface energy is against the bulk semiconductor and the strained contact, whose strain energy is the learned potential's, at the chemical potentials given, which are in the middle of any range that is left free, and against the pure element for any added atoms. That with no reservoir has each cell at the potentials that favour it least, of those that the two crystals allow. A relaxation has settled once its forces are under 0.12 eV/Å and the next step promises under 0.03 eV, or once they are under 0.35 eV/Å and two steps have gained under 0.03 eV.", "check_against_measurements": {"summary": "This method failed its comparison with measurements on such contacts. Against 47 published barriers of cleanly laid contacts on III–V crystals, nearly all pure metals and two on an antimony-covered face, it was 0.30 eV off (root mean square), and 0.19 eV too low on average. The difference between two contacts on one crystal was 0.22 eV off, which is worse than the 0.17 eV of predicting none, though the difference between two semiconductors under one metal did beat that. These compounds, the ordered alloys and interface energies are unchecked. So these values are this method's, and aren't known to be a real contact's.", "properties": {}}, "notes": ["with one cell, the barrier is that of the arrangement found, and another search could give a different one", "every interface is clean and at 0 K; the search lets the outer 3 to 4 Å of each crystal mix, which for a reactive metal can take up most or all of the contact, as that may be only 11 Å thick", "the search is short and can miss the lowest arrangement, and the barriers have no image lowering or band bending", "the k-mesh is shifted to leave out the zone's centre, so states at a band's very edge aren't sampled; a negative barrier means that the Fermi level lies in the band, and its size is rough", "VASP supplied the band edges' small steps from the k-mesh to the true extrema, and the spin–orbit shift", "the comparison with measurements above has no II–VI crystal; in a separate one, electron barriers on ZnS, ZnTe and CdTe were nearly 0.4 eV too low"], "caution": "Some of these results are doubtful; see the notes after them.", "electron_barrier_eV": 2.43, "hole_barrier_eV": -0.02, "hse06_band_gap_eV": 2.41, "interface_energy_J_per_m2": 1.35, "interface_energy_with_no_reservoir_J_per_m2": 1.94, "values_are": "means over the cells", "cells_without_a_result": 0, "barrier_standard_error_eV": 0.15, "barrier_standard_error_is": "from the difference between a cell's two interfaces", "chemical_potentials_against_the_elements_eV": {"Be": -0.47, "Te": -0.47, "V": -0.24, "Rh": -0.73}, "cells": [{"contact_face": "(110)", "contact_strains_percent": [3.3, -2.6], "area_angstrom2": 96.1, "formula": "Be47Rh29Te54V71", "electron_barrier_eV": 2.43, "hole_barrier_eV": -0.02, "interface_energy_J_per_m2": 1.35, "rough_electron_barriers_at_the_semiconductors_upper_and_lower_faces_from_the_field_in_its_middle_eV": [2.59, 2.28], "k_mesh": [4, 2, 1], "largest_force_eV_per_angstrom": 0.274, "relaxation_settled": true, "thickest_mixed_layer_angstrom": 1.0, "contact_atoms": 100, "contact_atoms_over_3.6_angstrom_from_the_semiconductors": 62, "structure_from_the_learned_potential": {"lattice_angstrom": [[8.005, 0.0, 0.0], [0.0, 12.007, 0.0], [2.978, -0.446, 39.282]], "species": ["V", "V", "V", "V", "V", "V", "V", "V", "V", "V", "V", "V", "V", "Be", "V", "V", "V", "V", "Rh", "Rh", "Rh", "Rh", "Rh", "Rh", "Te", "Te", "Te", "Te", "Te", "Te", "Be", "Be", "Be", "Be", "Te", "Te", "Te", "Te", "Te", "Te", "Be", "Be", "Be", "Be", "Be", "Be", "Te", "Te", "Te", "Te", "Te", "Te", "Be", "Be", "Be", "Be", "Be", "Be", "Te", "Te", "Te", "Te", "Te", "Te", "Be", "Be", "Be", "Be", "Be", "Be", "Te", "Te", "Te", "Te", "Te", "Te", "Be", "Be", "Be", "Be", "Be", "Be", "Te", "Te", "Te", "Te", "Te", "Te", "Be", "Be", "Be", "Be", "Be", "Be", "Te", "Te", "Te", "Te", "Te", "Te", "Be", "Be", "Be", "Be", "Be", "Be", "Te", "Te", "Te", "Te", "Te", "Te", "Be", "Be", "Be", "Te", "Te", "Te", "Te", "Te", "Te", "Be", "Be", "Rh", "Rh", "Rh", "Rh", "Rh", "Be", "V", "V", "V", "V", "V", "V", "V", "V", "V", "V", "V", "V", "V", "V", "V", "V", "V", "V", "Rh", "Rh", "Rh", "Rh", "Rh", "Rh", "V", "V", "V", "V", "V", "V", "V", "V", "V", "V", "V", "V", "V", "V", "V", "V", "V", "V", "Rh", "Rh", "Rh", "Rh", "Rh", "Rh", "V", "V", "V", "V", "V", "V", "V", "V", "V", "V", "V", "V", "V", "V", "V", "V", "V", "V", "Rh", "Rh", "Rh", "Rh", "Rh", "Rh"], "cartesian_positions_angstrom": [[1.563, 11.83, -15.454], [1.536, 8.802, -15.37], [6.898, 3.787, -15.36], [6.963, 0.777, -15.334], [4.194, 7.776, -15.291], [4.288, 4.833, -15.27], [1.565, 4.262, -14.57], [2.925, 2.256, -14.533], [5.589, 10.339, -14.506], [0.198, 6.323, -14.458], [6.894, 8.314, -14.437], [4.248, 0.302, -14.461], [2.83, 9.837, -13.88], [0.214, 10.709, -13.817], [0.372, 1.668, -13.815], [5.636, 5.818, -13.639], [5.673, 2.822, -13.656], [2.787, 6.804, -13.622], [3.559, 4.215, -12.982], [6.323, 0.318, -12.966], [2.248, 0.063, -12.972], [7.718, 4.153, -12.95], [4.665, 8.354, -12.854], [0.89, 8.428, -12.86], [6.701, 9.825, -11.94], [3.939, 1.807, -11.652], [0.161, 6.259, -11.382], [2.783, 9.795, -11.31], [4.166, 6.186, -11.211], [7.947, 2.054, -11.207], [5.989, 1.949, -9.744], [1.959, 1.922, -9.748], [6.185, 6.153, -9.756], [2.053, 6.064, -9.754], [5.935, 11.946, -8.561], [6.017, 4.042, -8.527], [2.055, 3.989, -8.514], [1.963, 11.948, -8.512], [6.042, 8.119, -8.493], [2.015, 8.0, -8.422], [7.946, 0.021, -7.144], [3.976, 0.021, -7.124], [4.044, 7.992, -7.097], [0.017, 3.993, -7.066], [7.997, 7.99, -7.074], [4.035, 4.018, -7.039], [4.004, 2.006, -5.658], [4.013, 6.006, -5.64], [4.003, 10.016, -5.661], [-0.004, 2.0, -5.663], [0.001, 5.986, -5.647], [-0.004, 10.021, -5.662], [6.004, 10.006, -4.245], [6.004, 2.001, -4.245], [6.004, 6.004, -4.245], [2.001, 10.006, -4.245], [2.001, 2.001, -4.245], [2.001, 6.004, -4.245], [6.004, 12.007, -2.83], [6.004, 4.002, -2.83], [6.004, 8.005, -2.83], [2.001, 12.007, -2.83], [2.001, 4.002, -2.83], [2.001, 8.005, -2.83], [0.0, 8.005, -1.415], [0.0, 0.0, -1.415], [0.0, 4.002, -1.415], [4.002, 8.005, -1.415], [4.002, 0.0, -1.415], [4.002, 4.002, -1.415], [0.0, 10.006, 0.0], [0.0, 2.001, 0.0], [0.0, 6.004, 0.0], [4.002, 10.006, 0.0], [4.002, 2.001, 0.0], [4.002, 6.004, 0.0], [2.001, 6.004, 1.415], [2.001, 10.006, 1.415], [2.001, 2.001, 1.415], [6.004, 6.004, 1.415], [6.004, 10.006, 1.415], [6.004, 2.001, 1.415], [2.001, 8.005, 2.83], [2.001, 12.007, 2.83], [2.001, 4.002, 2.83], [6.004, 8.005, 2.83], [6.004, 12.007, 2.83], [6.004, 4.002, 2.83], [4.002, 4.002, 4.245], [4.002, 8.005, 4.245], [4.002, 0.0, 4.245], [8.005, 4.002, 4.245], [8.005, 8.005, 4.245], [8.005, 0.0, 4.245], [4.007, 6.008, 5.664], [3.983, 9.994, 5.642], [3.988, 2.003, 5.65], [0.011, 6.01, 5.645], [0.005, 9.996, 5.649], [8.013, 2.0, 5.65], [6.0, 2.012, 7.055], [1.996, 2.004, 7.11], [5.988, 9.953, 7.06], [6.038, 6.011, 7.097], [1.984, 6.02, 7.111], [1.998, 9.998, 7.121], [5.824, 11.981, 8.421], [6.182, 3.993, 8.504], [1.897, 4.007, 8.542], [2.1, 0.003, 8.569], [2.129, 8.006, 8.57], [5.89, 7.99, 8.565], [7.937, 11.66, 9.19], [4.05, 4.373, 9.23], [0.01, 8.314, 9.402], [7.808, 10.062, 11.296], [4.043, 5.699, 11.406], [0.278, 5.462, 11.934], [5.613, 1.731, 11.616], [1.305, 1.986, 11.999], [3.628, 10.48, 12.083], [6.003, 6.649, 12.6], [5.879, 9.04, 12.602], [-0.071, 7.908, 13.072], [3.907, 7.89, 13.066], [1.31, 11.618, 13.082], [6.39, 3.943, 13.098], [2.578, 4.027, 13.137], [5.275, -0.07, 13.292], [1.942, 6.392, 13.918], [7.264, 1.325, 13.75], [1.882, 9.293, 13.919], [4.431, 2.265, 13.928], [4.609, 5.375, 14.048], [7.187, 10.428, 14.01], [7.265, 5.895, 14.696], [0.511, 3.845, 14.598], [4.632, 9.908, 14.686], [1.855, 1.821, 14.706], [3.235, 11.856, 14.733], [5.91, 7.878, 14.763], [3.234, 7.369, 15.553], [5.885, 0.353, 15.505], [5.866, 3.316, 15.512], [0.578, 8.362, 15.566], [0.541, 11.363, 15.56], [3.22, 4.339, 15.575], [3.873, 1.848, 16.426], [6.568, 9.868, 16.453], [1.235, 5.842, 16.38], [-0.131, 1.857, 16.349], [2.575, 9.858, 16.387], [5.246, 5.852, 16.439], [1.865, 3.358, 17.193], [4.561, 11.368, 17.231], [7.25, 7.379, 17.222], [1.88, 0.34, 17.218], [4.559, 8.342, 17.224], [7.224, 4.346, 17.183], [7.233, 11.874, 18.062], [1.893, 7.848, 18.068], [4.56, 3.856, 18.059], [0.574, 9.859, 18.083], [3.218, 5.851, 18.074], [5.9, 1.862, 18.058], [0.554, 2.353, 18.887], [3.219, 10.35, 18.911], [5.888, 6.345, 18.943], [3.231, 1.371, 18.927], [5.906, 9.368, 18.946], [0.56, 5.366, 18.921], [1.223, 11.866, 19.741], [3.885, 7.848, 19.75], [6.57, 3.86, 19.735], [5.23, 11.865, 19.737], [-0.106, 7.855, 19.76], [2.55, 3.856, 19.735], [7.224, 1.361, 20.592], [1.896, 9.367, 20.6], [4.566, 5.367, 20.573], [7.23, 10.345, 20.56], [1.872, 6.338, 20.579], [4.558, 2.357, 20.547], [4.555, 9.853, 21.395], [7.22, 5.856, 21.446], [1.88, 1.859, 21.404], [5.89, 7.853, 21.439], [0.548, 3.858, 21.436], [3.219, 11.86, 21.406], [5.913, 0.361, 22.238], [0.543, 8.333, 22.3], [3.205, 4.349, 22.272], [0.566, 11.402, 22.282], [3.223, 7.353, 22.292], [5.917, 3.387, 22.28], [6.573, 9.87, 23.05], [1.219, 5.867, 23.124], [3.899, 1.87, 23.025], [2.544, 9.85, 23.127], [5.204, 5.848, 23.123], [-0.101, 1.86, 23.132]]}, "structure_relaxed_in_r2scan": {"lattice_angstrom": [[8.005, 0.0, 0.0], [0.0, 12.007, 0.0], [3.063, -0.435, 39.296]], "species": ["V", "V", "V", "V", "V", "V", "V", "V", "V", "V", "V", "V", "V", "Be", "V", "V", "V", "V", "Rh", "Rh", "Rh", "Rh", "Rh", "Rh", "Te", "Te", "Te", "Te", "Te", "Te", "Be", "Be", "Be", "Be", "Te", "Te", "Te", "Te", "Te", "Te", "Be", "Be", "Be", "Be", "Be", "Be", "Te", "Te", "Te", "Te", "Te", "Te", "Be", "Be", "Be", "Be", "Be", "Be", "Te", "Te", "Te", "Te", "Te", "Te", "Be", "Be", "Be", "Be", "Be", "Be", "Te", "Te", "Te", "Te", "Te", "Te", "Be", "Be", "Be", "Be", "Be", "Be", "Te", "Te", "Te", "Te", "Te", "Te", "Be", "Be", "Be", "Be", "Be", "Be", "Te", "Te", "Te", "Te", "Te", "Te", "Be", "Be", "Be", "Be", "Be", "Be", "Te", "Te", "Te", "Te", "Te", "Te", "Be", "Be", "Be", "Te", "Te", "Te", "Te", "Te", "Te", "Be", "Be", "Rh", "Rh", "Rh", "Rh", "Rh", "Be", "V", "V", "V", "V", "V", "V", "V", "V", "V", "V", "V", "V", "V", "V", "V", "V", "V", "V", "Rh", "Rh", "Rh", "Rh", "Rh", "Rh", "V", "V", "V", "V", "V", "V", "V", "V", "V", "V", "V", "V", "V", "V", "V", "V", "V", "V", "Rh", "Rh", "Rh", "Rh", "Rh", "Rh", "V", "V", "V", "V", "V", "V", "V", "V", "V", "V", "V", "V", "V", "V", "V", "V", "V", "V", "Rh", "Rh", "Rh", "Rh", "Rh", "Rh"], "cartesian_positions_angstrom": [[1.483, 11.812, -15.487], [1.446, 8.788, -15.413], [6.833, 3.772, -15.398], [6.86, 0.761, -15.369], [4.123, 7.768, -15.333], [4.2, 4.811, -15.314], [1.487, 4.255, -14.555], [2.843, 2.282, -14.517], [5.495, 10.353, -14.476], [0.123, 6.312, -14.472], [6.807, 8.298, -14.439], [4.185, 0.292, -14.46], [2.77, 9.858, -13.91], [0.131, 10.722, -13.832], [0.31, 1.653, -13.832], [5.597, 5.821, -13.679], [5.583, 2.828, -13.635], [2.725, 6.813, -13.598], [3.508, 4.274, -12.971], [6.278, 0.345, -12.955], [2.128, 0.052, -13.002], [7.603, 4.148, -12.947], [4.579, 8.333, -12.869], [0.851, 8.354, -12.902], [6.633, 9.803, -11.96], [3.839, 1.772, -11.79], [0.19, 6.217, -11.367], [2.676, 9.744, -11.318], [4.216, 6.173, -11.207], [7.912, 2.062, -11.221], [6.19, 1.968, -9.536], [1.924, 1.925, -9.752], [6.227, 6.142, -9.758], [2.087, 6.045, -9.782], [5.942, 11.912, -8.547], [6.04, 4.073, -8.476], [2.073, 3.988, -8.524], [1.975, 11.951, -8.515], [6.06, 8.107, -8.491], [2.04, 7.978, -8.427], [7.959, 0.006, -7.125], [3.984, 0.018, -7.102], [4.07, 7.992, -7.086], [0.05, 4.0, -7.033], [8.007, 7.999, -7.071], [4.032, 4.015, -7.018], [4.006, 2.002, -5.66], [4.011, 6.008, -5.644], [4.005, 10.012, -5.669], [0.002, 1.993, -5.668], [0.014, 5.998, -5.651], [0.003, 10.017, -5.668], [6.004, 10.006, -4.245], [6.004, 2.001, -4.245], [6.004, 6.004, -4.245], [2.001, 10.006, -4.245], [2.001, 2.001, -4.245], [2.001, 6.004, -4.245], [6.004, 12.007, -2.83], [6.004, 4.002, -2.83], [6.004, 8.005, -2.83], [2.001, 12.007, -2.83], [2.001, 4.002, -2.83], [2.001, 8.005, -2.83], [0.0, 8.005, -1.415], [0.0, 0.0, -1.415], [0.0, 4.002, -1.415], [4.002, 8.005, -1.415], [4.002, 0.0, -1.415], [4.002, 4.002, -1.415], [0.0, 10.006, 0.0], [0.0, 2.001, 0.0], [0.0, 6.004, 0.0], [4.002, 10.006, 0.0], [4.002, 2.001, 0.0], [4.002, 6.004, 0.0], [2.001, 6.004, 1.415], [2.001, 10.006, 1.415], [2.001, 2.001, 1.415], [6.004, 6.004, 1.415], [6.004, 10.006, 1.415], [6.004, 2.001, 1.415], [2.001, 8.005, 2.83], [2.001, 12.007, 2.83], [2.001, 4.002, 2.83], [6.004, 8.005, 2.83], [6.004, 12.007, 2.83], [6.004, 4.002, 2.83], [4.002, 4.002, 4.245], [4.002, 8.005, 4.245], [4.002, 0.0, 4.245], [8.005, 4.002, 4.245], [8.005, 8.005, 4.245], [8.005, 0.0, 4.245], [4.008, 6.011, 5.663], [3.998, 9.997, 5.654], [3.995, 2.003, 5.653], [0.01, 6.012, 5.65], [0.008, 9.999, 5.661], [8.009, 1.999, 5.652], [6.0, 2.015, 7.053], [1.999, 2.006, 7.081], [5.999, 9.963, 7.067], [6.033, 6.01, 7.076], [1.991, 6.022, 7.091], [2.012, 9.993, 7.103], [5.833, 11.993, 8.464], [6.174, 3.997, 8.5], [1.88, 4.005, 8.521], [2.143, 0.007, 8.55], [2.151, 8.002, 8.573], [5.889, 7.986, 8.561], [7.977, 11.723, 9.116], [4.033, 4.354, 9.182], [0.019, 8.279, 9.332], [7.854, 10.005, 11.322], [3.938, 5.724, 11.418], [0.184, 5.52, 11.9], [5.634, 1.8, 11.636], [1.338, 1.982, 11.978], [3.638, 10.473, 12.073], [5.979, 6.672, 12.58], [5.863, 9.034, 12.581], [-0.079, 7.909, 13.1], [3.892, 7.882, 13.083], [1.282, 11.636, 13.131], [6.341, 3.971, 13.086], [2.628, 3.987, 13.173], [5.3, -0.035, 13.266], [1.917, 6.355, 13.857], [7.306, 1.354, 13.726], [1.886, 9.287, 13.86], [4.434, 2.288, 13.975], [4.612, 5.382, 14.047], [7.197, 10.425, 14.001], [7.241, 5.9, 14.69], [0.485, 3.83, 14.588], [4.614, 9.912, 14.668], [1.859, 1.816, 14.678], [3.241, 11.874, 14.71], [5.892, 7.888, 14.757], [3.228, 7.388, 15.572], [5.879, 0.366, 15.489], [5.865, 3.33, 15.56], [0.561, 8.341, 15.579], [0.549, 11.37, 15.589], [3.215, 4.361, 15.613], [3.866, 1.844, 16.42], [6.57, 9.864, 16.423], [1.213, 5.85, 16.359], [-0.122, 1.861, 16.343], [2.57, 9.862, 16.379], [5.236, 5.875, 16.432], [1.856, 3.355, 17.201], [4.554, 11.35, 17.226], [7.236, 7.374, 17.231], [1.882, 0.355, 17.211], [4.552, 8.346, 17.235], [7.222, 4.367, 17.181], [7.229, 11.87, 18.054], [1.888, 7.859, 18.076], [4.552, 3.862, 18.068], [0.569, 9.869, 18.076], [3.207, 5.853, 18.07], [5.894, 1.865, 18.054], [0.541, 2.35, 18.888], [3.221, 10.359, 18.918], [5.883, 6.346, 18.941], [3.228, 1.368, 18.919], [5.902, 9.369, 18.927], [0.557, 5.373, 18.921], [1.223, 11.858, 19.742], [3.878, 7.854, 19.757], [6.567, 3.862, 19.74], [5.229, 11.869, 19.732], [-0.108, 7.858, 19.76], [2.547, 3.855, 19.734], [7.23, 1.365, 20.576], [1.885, 9.363, 20.596], [4.563, 5.37, 20.579], [7.221, 10.354, 20.563], [1.872, 6.341, 20.575], [4.555, 2.351, 20.559], [4.558, 9.851, 21.395], [7.222, 5.857, 21.451], [1.883, 1.851, 21.414], [5.891, 7.865, 21.438], [0.548, 3.858, 21.432], [3.216, 11.864, 21.406], [5.911, 0.374, 22.231], [0.543, 8.332, 22.299], [3.21, 4.349, 22.263], [0.55, 11.368, 22.281], [3.21, 7.346, 22.292], [5.912, 3.374, 22.286], [6.579, 9.882, 23.056], [1.233, 5.862, 23.112], [3.912, 1.867, 23.039], [2.535, 9.847, 23.12], [5.207, 5.84, 23.123], [-0.104, 1.854, 23.132]]}}], "notes_on_the_results": {"notes": ["in cell 1 the two interfaces together are rich in the semiconductor's anions, as the search could choose among a face's endings and add atoms; a real contact with fewer to draw on could have another barrier", "at hole barriers under 0.00 eV the Fermi level is inside r²SCAN's own valence band, whose holes may hold the barrier up", "the search could add or remove atoms at the chemical potentials given, as if from a reservoir, and the interface energy includes what that gained; had the two crystals been their only source, with pure elements left over, the same cells would give 1.94 J/m², or less if those elements reacted in turn"]}, "run_times": ["structure search with the learned potential PET-MAD, 2 runs (188 to 201 atoms): 1,055 to 1,158 s each on 16 vCPUs (AMD EPYC).", "r²SCAN relaxation in our DFT code (201 atoms): 1,432 s on 16 vCPUs (Intel Xeon).", "r²SCAN single point in our DFT code (201 atoms): 572 s on 60 vCPUs (Intel Xeon)."]}